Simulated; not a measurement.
{"title": "On LaF₃(0001), one La atom takes 2 C₂H₅ in exchange for the surface's halide", "sort": "ligand exchange", "process": "A model of a step in thermal atomic layer etching. Materials and reagents are varied systematically, so this pair needn't be a known or workable etch.", "surface": "LaF₃(0001). The reacting atom is one of the top La atoms, chosen for its low coordination. It starts with 9 F as neighbours, of which no F is terminal.", "notation": "Each energy is that of its equation's right side less the left, so it's negative where energy is released. What isn't in square brackets is a gas.", "series": [{"series": "On fluorides and fluorinated surfaces, a metal atom takes 2 C₂H₅ in exchange for the surface's halide", "what_changes": "the surface", "here": "LaF₃(0001)"}, {"series": "On LaF₃(0001), one La atom takes 2 of an anionic ligand in exchange for the surface's halide", "what_changes": "the ligand", "here": "C₂H₅"}, {"series": "On LaF₃(0001), one La atom takes one C₂H₅ after another", "what_changes": "their number", "here": 2}], "method": {"slab": "The slab was cut from the crystal, at r²SCAN+rVV10's lattice, as a stoichiometric and nonpolar one whose ending the learned potential PET-MAD chose. Both its sides were relaxed in r²SCAN+rVV10 before its lowest atoms were held. For this record DFT relaxed all but the 24 held atoms of the slab's 108 (La₂₇F₈₁), in a periodic cell of 12.39 by 12.39 Å at 60° (1.33 nm²) that is 30 Å high.", "dft": "Plane-wave PAW DFT in our DFT code, with a cutoff of 570 eV (around which the plane waves fade out), the Γ point alone, Gaussian smearing of 0.02 eV and a dipole correction. Each gas is one molecule in a box, at the same cutoff. Structures were converged on r²SCAN+rVV10's own forces, to 0.03 eV/Å unless a doubt says otherwise, by our optimiser, in which a learned potential only chooses the next point. Each energy is then a single point with a search for lower electronic states, magnetic ones included. The values in HSE06-D3(BJ), rev-vdW-DF2, RPBE and ωB97M-V are such single points on r²SCAN+rVV10's structures, and not those methods' own minima or saddles. RPBE has no dispersion term, so can put a state that dispersion binds, as it does a large adsorbed molecule, far too high.", "search": "Each changed surface was searched with the potential PET-MAD-S 1.6, learned from r²SCAN without spin, with D3(BJ) added, in 144 to 480 relaxations from random starts, short hot dynamics, ligands placed anew and hops of anions. Only forms in which every ligand is whole and bonded to the reacting atom, and no other metal atom has moved by over 1.6 Å, were counted. Those counts include a deeper search, from new starts and with more moves of anions, for the surface with 2 C₂H₅ on its La atom and 2 F fewer and the surface without its La atom and 3 F. The vacancy was also searched without the limit on moves, which gained 0.1 eV at most. Molecules' shapes and spins were searched with the learned potential OrbMol-v2. DFT relaxed the lowest one or few of each, and its own lowest is given. A lower form may exist.", "crystal": "The bulk crystal is LaF₃ in the space group P-3c1, relaxed in r²SCAN+rVV10, with a 4×4×3 mesh of k-points."}, "known_errors": ["This sort missed our check against the temperatures at which chlorosilanes and TiCl₄ begin to etch fluoride powders, which tests only an order. Over 17 cases, the energy of an atom's whole removal from one flat face in r²SCAN+rVV10 put 28 of 38 like pairs (74%) in the measured order, where the mark was 75% and chance gives 50%. Those cases rest on seven slabs, and no other ligand or sort of surface was tested.", "A search with twice the effort and another seed led DFT to a form of one of the changed surfaces over 0.1 eV lower in 11 of 46 repeated cases (by up to 1.33 eV). Those repeats were made without any deeper search. On halides, slabs with 1.5 to 2.1 times the atoms changed 12 cases' energies by 0.076 eV on average (2.1% of their mean size), and by at most 0.22. VASP, on the same structures and where it found the same total moments, changed 26 cases' energies by 0.035 eV on average (1.3% of their mean size), and by at most 0.18. A finer k-mesh changed 24 cases' energies by 0.007 eV on average (0.2% of their mean size), and by at most 0.08.", "With two or more ligands on the atom, one search alone can miss a far lower form. ", "Molecules and crystals passed our check of the changes between like cases, against measured or tabulated enthalpies, which include the vibrations that these energies lack. r²SCAN+rVV10's mean errors, with their shares of the enthalpies' mean size, were 0.17 eV (5%) for 19 sublimations of halides, 0.10 eV (9%) for 13 gaseous dimers and adducts, 0.31 eV (33%) for 9 gas reactions that each exchange two to four F for Cl (half of it from InF₃ alone) and 0.33 eV (35%) for 4 reactions that form gaseous acetylacetonates. In the first two groups its values mostly lie above the enthalpies. On r²SCAN+rVV10's structures the four shares were 4, 8, 50 and 52% in HSE06-D3(BJ); 11, 10, 39 and 46% in rev-vdW-DF2; 43, 42, 41 and 53% in RPBE; 4, 5, 35 and 24% in ωB97M-V.", "Energies are electronic ones, extrapolated to no smearing, with no zero-point, thermal or entropy terms and no spin–orbit coupling. They hold for this slab and coverage, and the slab's size wasn't varied for this case.", "These are differences between minima. No barrier was calculated, nor any decomposition of the ligands, and each gas is the one written molecule, though some would condense or form larger ones."], "values": [{"quantity": "energy to take up the last ligand from its acid", "definition": "[the surface with 1 C₂H₅ on its La atom and 1 F fewer] + C₂H₆ → [the surface with 2 C₂H₅ on its La atom and 2 F fewer] + HF", "eV": {"r²SCAN+rVV10": 3.1, "HSE06-D3(BJ)": 2.95, "rev-vdW-DF2": 3.03, "RPBE": 3.41, "ωB97M-V": 3.04}, "agreement": "The 4 methods with dispersion agree on the sign, and span 0.15 eV, or 5% of r²SCAN+rVV10's value. RPBE, without dispersion, has the same sign as r²SCAN+rVV10."}, {"quantity": "energy for the atom to leave with its ligands", "definition": "[the surface with 2 C₂H₅ on its La atom and 2 F fewer] → [the surface without its La atom and 3 F] + LaF(C₂H₅)₂", "eV": {"r²SCAN+rVV10": 5.77, "HSE06-D3(BJ)": 5.44, "rev-vdW-DF2": 4.86, "RPBE": 1.96, "ωB97M-V": 6.06}, "agreement": "The 4 methods with dispersion agree on the sign, and span 1.20 eV, or 21% of r²SCAN+rVV10's value. RPBE, without dispersion, has the same sign as r²SCAN+rVV10."}, {"quantity": "energy for the atom to leave as its plain halide", "definition": "[the starting surface] → [the surface without its La atom and 3 F] + LaF₃", "eV": {"r²SCAN+rVV10": 6.3, "HSE06-D3(BJ)": 5.88, "rev-vdW-DF2": 5.32, "RPBE": 3.04, "ωB97M-V": 6.5}, "agreement": "The 4 methods with dispersion agree on the sign, and span 1.18 eV, or 19% of r²SCAN+rVV10's value. RPBE, without dispersion, has the same sign as r²SCAN+rVV10."}, {"quantity": "energy of the whole removal from this site", "definition": "[the starting surface] + 2 C₂H₆ → [the surface without its La atom and 3 F] + LaF(C₂H₅)₂ + 2 HF", "eV": {"r²SCAN+rVV10": 11.87, "HSE06-D3(BJ)": 11.24, "rev-vdW-DF2": 10.83, "RPBE": 8.67, "ωB97M-V": 12.07}, "agreement": "The 4 methods with dispersion agree on the sign, and span 1.24 eV, or 10% of r²SCAN+rVV10's value. RPBE, without dispersion, has the same sign as r²SCAN+rVV10."}, {"quantity": "energy of the whole removal from the bulk crystal", "definition": "[one La atom's share of the bulk crystal] + 2 C₂H₆ → LaF(C₂H₅)₂ + 2 HF", "eV": {"r²SCAN+rVV10": 10.14, "HSE06-D3(BJ)": 9.77, "rev-vdW-DF2": 9.44, "RPBE": 8.0, "ωB97M-V": 10.31}, "agreement": "The 4 methods with dispersion agree on the sign, and span 0.87 eV, or 9% of r²SCAN+rVV10's value. RPBE, without dispersion, has the same sign as r²SCAN+rVV10."}, {"quantity": "energy to take up the last ligand from another reagent", "definition": "[the surface with 1 C₂H₅ on its La atom and 1 F fewer] + Zn(C₂H₅)₂ → [the surface with 2 C₂H₅ on its La atom and 2 F fewer] + ZnF(C₂H₅)", "eV": {"r²SCAN+rVV10": 1.78, "HSE06-D3(BJ)": 1.73, "rev-vdW-DF2": 1.76, "RPBE": 2.13, "ωB97M-V": 1.78}, "agreement": "The 4 methods with dispersion agree on the sign, and span 0.05 eV, or 3% of r²SCAN+rVV10's value. RPBE, without dispersion, has the same sign as r²SCAN+rVV10."}, {"quantity": "energy of the whole removal from this site by that reagent", "definition": "[the starting surface] + 2 Zn(C₂H₅)₂ → [the surface without its La atom and 3 F] + LaF(C₂H₅)₂ + 2 ZnF(C₂H₅)", "eV": {"r²SCAN+rVV10": 9.24, "HSE06-D3(BJ)": 8.8, "rev-vdW-DF2": 8.3, "RPBE": 6.1, "ωB97M-V": 9.55}, "agreement": "The 4 methods with dispersion agree on the sign, and span 1.25 eV, or 14% of r²SCAN+rVV10's value. RPBE, without dispersion, has the same sign as r²SCAN+rVV10."}], "notes": ["In the search for the surface with 2 C₂H₅ on its La atom and 2 F fewer, the learned potential met a form 0.12 eV below its own lowest, in which a ligand was no longer bonded to the reacting atom, and which DFT didn't calculate. That form was passed over, so the state may be metastable."], "states": {"about": "All of these are r²SCAN+rVV10's, unless a key names another method. An atom's number is its place in the cell, and a bonded neighbour is any atom within about 1.3 times the sum of the covalent radii. A slab's gap and edges are those of the whole thin slab at its k-points, surface states and underside included, so they aren't the material's own. Where a molecule has no bound empty level, its LUMO is a state of its box. The dipole is the whole cell's, and is positive where its positive end is on top. Numbers differ from state to state. Positions are those of the reacting atom, its ligands and their bonded neighbours, or of the atoms around a vacancy, with the vacuum along +z.", "each": [{"state": "the starting surface", "formula": "La₂₇F₈₁", "bonded_neighbours_Å": {"La27": "9 F at 2.37 to 2.97"}, "bonds_that_tie_it_to_the_surface_Å": {"La27": [2.37, 2.41, 2.42, 2.43, 2.48, 2.49, 2.51, 2.59, 2.97]}, "bader_charges_e": {"La27": 2.39}, "gap_eV": {"r²SCAN+rVV10": 6.93, "HSE06-D3(BJ)": 9.03}, "band_edges_from_the_vacuum_eV": {"r²SCAN+rVV10": {"highest_filled": -8.97, "lowest_empty": -2.04}, "HSE06-D3(BJ)": {"highest_filled": -10.04, "lowest_empty": -1.01}}, "dipole_e_Å": 0.01, "positions_Å": "La27 4.07 2.27 14.47; F65 6.55 1.16 13.26; F75 4.26 2.13 12.07; F83 3.93 4.47 13.26; F84 1.91 1.52 13.26; F85 4.13 0.00 13.67; F86 2.06 3.58 15.10; F87 6.19 3.58 14.66; F98 5.65 0.96 15.67; F99 2.54 0.83 15.67"}, {"state": "the surface with 1 C₂H₅ on its La atom and 1 F fewer", "formula": "La₂₇C₂H₅F₈₀", "other_starts_relaxed_by_dft_lie_higher_by_eV": [0.0, 0.04, 0.09], "bonded_neighbours_Å": {"La27": "8 F at 2.38 to 2.93, C108 2.89"}, "bonds_that_tie_it_to_the_surface_Å": {"La27": [2.38, 2.38, 2.41, 2.47, 2.49, 2.52, 2.57, 2.93]}, "ligands'_bonds_to_metal_atoms_Å": ["C₂H₅: C108–La14 2.72, C108–La27 2.89, C109–La14 2.87"], "rise_from_its_starting_place_Å": 0.01, "bader_charges_e": {"La27": 2.35, "C108": -0.42, "sum over the ligands": -0.61}, "gap_eV": {"r²SCAN+rVV10": 3.57, "HSE06-D3(BJ)": 5.1}, "dipole_e_Å": 0.07}, {"state": "the surface with 2 C₂H₅ on its La atom and 2 F fewer", "formula": "La₂₇C₄H₁₀F₇₉", "other_starts_relaxed_by_dft_lie_higher_by_eV": [0.01, 0.01, 0.09], "bonded_neighbours_Å": {"La27": "F85 2.35, F75 2.41, F86 2.47, F87 2.48, F83 2.51, F84 2.60, F65 2.80, H116 2.65, C114 2.87, C107 2.98"}, "bonds_that_tie_it_to_the_surface_Å": {"La27": [2.35, 2.41, 2.47, 2.48, 2.51, 2.6, 2.8]}, "ligands'_bonds_to_metal_atoms_Å": ["C₂H₅: C107–La14 2.73, C107–La27 2.98, C108–La14 2.88", "C₂H₅: C114–La7 2.82, C114–La27 2.87, C115–La7 3.02"], "rise_from_its_starting_place_Å": 0.01, "bader_charges_e": {"La27": 2.3, "C107": -0.4, "C114": -0.39, "sum over the ligands": -1.26}, "gap_eV": {"r²SCAN+rVV10": 3.56, "HSE06-D3(BJ)": 5.09}, "band_edges_from_the_vacuum_eV": {"r²SCAN+rVV10": {"highest_filled": -5.44, "lowest_empty": -1.88}, "HSE06-D3(BJ)": {"highest_filled": -5.97, "lowest_empty": -0.88}}, "dipole_e_Å": 0.13, "positions_Å": "La7 6.15 -1.10 14.51; La14 2.17 -1.18 14.49; La19 8.40 2.43 14.45; La27 4.11 2.26 14.48; F65 6.46 1.24 13.34; F75 4.22 2.06 12.08; F83 4.01 4.46 13.27; F84 1.93 1.44 13.33; F85 4.14 0.01 13.82; F86 2.10 3.57 15.04; F87 6.19 3.58 14.76; C107 2.33 0.80 16.37; C108 1.90 -0.39 17.25; H109 1.54 1.56 16.47; H110 3.18 1.26 16.89; H111 1.67 -0.12 18.28; H112 2.68 -1.17 17.30; H113 0.97 -0.88 16.89; C114 5.87 1.01 16.37; C115 6.06 -0.14 17.37; H116 5.15 1.69 16.85; H117 6.80 1.61 16.42; H118 6.44 0.18 18.35; H119 6.81 -0.89 17.05; H120 5.13 -0.68 17.54"}, {"state": "C₂H₆", "formula": "C₂H₆", "bonded_neighbours_Å": {"H1": "C2 1.09"}, "bader_charges_e": {"H1": -0.02, "C2": 0.06}}, {"state": "HF", "formula": "HF", "bonded_neighbours_Å": {"H1": "F2 0.92"}, "bader_charges_e": {"H1": 0.72, "F2": -0.72}}, {"state": "the surface without its La atom and 3 F", "formula": "La₂₆F₇₈", "other_starts_relaxed_by_dft_lie_higher_by_eV": [0.05, 0.15], "bonded_neighbours_Å": {"F82": "La15 2.37, La26 2.47, La14 2.67", "F73": "La25 2.37, La26 2.58, La24 2.66", "F81": "La5 2.45, La24 2.46, La22 2.61", "F94": "La7 2.43, La19 2.55, La25 2.61", "F84": "La19 2.33, La22 2.37", "F83": "La7 2.31, La14 2.42", "F95": "La14 2.32, La15 2.37", "La15": "8 F at 2.37 to 2.96"}, "gap_eV": {"r²SCAN+rVV10": 6.39, "HSE06-D3(BJ)": 8.53}, "dipole_e_Å": 0.2, "positions_Å": "La15 0.14 2.26 14.46; F73 4.30 2.24 11.92; F81 4.04 4.77 13.41; F82 2.01 1.29 13.35; F83 4.10 -0.75 15.29; F84 -5.83 3.83 15.07; F94 6.53 1.07 13.49; F95 1.17 0.60 15.81"}, {"state": "LaF(C₂H₅)₂", "formula": "LaC₄H₁₀F", "other_starts_relaxed_by_dft_lie_higher_by_eV": [0.06], "bonded_neighbours_Å": {"La1": "F2 2.12, C10 2.47, C3 2.47, C4 2.91, C11 2.91, H15 2.49, H9 2.49"}, "bader_charges_e": {"La1": 1.93, "F2": -0.76, "C3": -0.38, "C10": -0.38}, "homo_lumo_gap_eV": {"r²SCAN+rVV10": 3.32, "HSE06-D3(BJ)": 3.82}, "positions_Å": "La1 9.81 9.29 8.57; F2 11.05 10.93 8.04; C3 8.11 8.52 6.96; C4 7.00 9.03 7.86; H5 8.10 7.43 6.88; H6 8.05 8.95 5.96; H7 6.19 8.33 8.05; H8 6.56 9.96 7.51; H9 7.35 9.27 8.92; C10 10.82 7.37 9.75; C11 10.06 7.73 11.01; H12 11.90 7.33 9.92; H13 10.48 6.42 9.32; H14 9.53 6.91 11.50; H15 9.23 8.48 10.85; H16 10.69 8.21 11.76"}, {"state": "LaF₃", "formula": "LaF₃", "bonded_neighbours_Å": {"La1": "F2 2.10, F3 2.10, F4 2.10"}, "bader_charges_e": {"La1": 2.24, "F4": -0.75}}, {"state": "Zn(C₂H₅)₂", "formula": "ZnC₄H₁₀", "bonded_neighbours_Å": {"Zn1": "C2 1.93, C9 1.93"}, "bader_charges_e": {"Zn1": 0.78, "C9": -0.31}}, {"state": "ZnF(C₂H₅)", "formula": "ZnC₂H₅F", "bonded_neighbours_Å": {"Zn1": "F2 1.74, C3 1.90"}, "bader_charges_e": {"Zn1": 0.99, "F2": -0.72, "C3": -0.27}}]}, "run_times": ["r²SCAN+rVV10 relaxation in our DFT code, with the learned potential PET-MAD choosing the steps, 15 runs (104 to 120 atoms): 36 to 191 s each on 16 vCPUs (AMD EPYC, Intel Xeon).", "r²SCAN+rVV10 single point in our DFT code, with a search for lower electronic states, 15 runs (104 to 120 atoms): 54 to 297 s each on 16 vCPUs (AMD EPYC, Intel Xeon).", "search for low forms with the learned potential PET-MAD and D3(BJ), 7 runs (104 to 120 atoms): 1,396 to 3,701 s each on 16 vCPUs (AMD EPYC, Intel Xeon).", "search for low forms with the learned potential PET-MAD and D3(BJ) (108 atoms): 1,878 s on 32 vCPUs (AMD EPYC).", "rev-vdW-DF2 single point in our DFT code, with a search for lower electronic states, 5 runs (104 to 120 atoms): 42 to 236 s each on 16 vCPUs (AMD EPYC, Intel Xeon).", "RPBE single point in our DFT code, with a search for lower electronic states, 5 runs (104 to 120 atoms): 34 to 113 s each on 16 vCPUs (AMD EPYC, Intel Xeon).", "HSE06-D3(BJ) single point in our DFT code, with a search for lower electronic states, 2 runs (104 to 108 atoms): 15 to 16 s each on one H100.", "ωB97M-V single point in our DFT code, with a search for lower electronic states, 3 runs (104 to 108 atoms): 33 to 36 s each on one H200.", "HSE06-D3(BJ) single point in our DFT code, with a search for lower electronic states, 2 runs (114 to 120 atoms): 395 to 1,158 s each on 16 vCPUs (AMD EPYC, Intel Xeon).", "ωB97M-V single point in our DFT code, with a search for lower electronic states, 2 runs (114 to 120 atoms): 1,053 to 1,782 s each on 16 vCPUs (AMD EPYC, Intel Xeon).", "search for a molecule's low forms with the learned potential OrbMol-v2, 6 runs (2 to 16 atoms): 11 to 70 s each on 8 vCPUs (AMD EPYC, Intel Xeon).", "r²SCAN+rVV10 relaxation of a molecule in our DFT code, with the learned potential OrbMol-v2 choosing the steps, 7 runs (2 to 16 atoms): 12 to 91 s each on 16 vCPUs (AMD EPYC, Intel Xeon).", "r²SCAN+rVV10 single point of a molecule in our DFT code, with a search for lower electronic states, 7 runs (2 to 16 atoms): 30 to 200 s each on 8 vCPUs (AMD EPYC, Intel Xeon).", "rev-vdW-DF2 single point of a molecule in our DFT code, with a search for lower electronic states, 6 runs (2 to 16 atoms): 18 to 145 s each on 8 vCPUs (AMD EPYC, Intel Xeon).", "RPBE single point of a molecule in our DFT code, with a search for lower electronic states, 6 runs (2 to 16 atoms): 9 to 77 s each on 8 vCPUs (AMD EPYC, Intel Xeon).", "HSE06-D3(BJ) single point of a molecule in our DFT code, with a search for lower electronic states, 3 runs (2 to 8 atoms): 19 to 27 s each on 8 vCPUs (AMD EPYC).", "ωB97M-V single point of a molecule in our DFT code, with a search for lower electronic states, 3 runs (2 to 8 atoms): 65 to 84 s each on 8 vCPUs (AMD EPYC).", "HSE06-D3(BJ) single point of a molecule in our DFT code, with a search for lower electronic states (16 atoms): 51 s on 16 vCPUs (AMD EPYC).", "ωB97M-V single point of a molecule in our DFT code, with a search for lower electronic states (16 atoms): 232 s on 16 vCPUs (Intel Xeon).", "HSE06-D3(BJ) single point in our DFT code, with a search for lower electronic states (104 atoms): 16 s on one H200.", "HSE06-D3(BJ) single point of a molecule in our DFT code, with a search for lower electronic states, 2 runs (9 to 15 atoms): 10 to 13 s each on one H200.", "ωB97M-V single point of a molecule in our DFT code, with a search for lower electronic states, 2 runs (9 to 15 atoms): 15 to 20 s each on one H200.", "r²SCAN+rVV10 single point of the bulk crystal in our DFT code, with a search for lower electronic states (24 atoms): 11 s on 16 vCPUs (AMD EPYC).", "rev-vdW-DF2 single point of the bulk crystal in our DFT code, with a search for lower electronic states (24 atoms): 9 s on 16 vCPUs (AMD EPYC).", "RPBE single point of the bulk crystal in our DFT code, with a search for lower electronic states (24 atoms): 9 s on 16 vCPUs (AMD EPYC).", "HSE06-D3(BJ) single point of the bulk crystal in our DFT code, with a search for lower electronic states (24 atoms): 364 s on 16 vCPUs (AMD EPYC).", "ωB97M-V single point of the bulk crystal in our DFT code, with a search for lower electronic states (24 atoms): 36 s on one H200."]}